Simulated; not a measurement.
{"pair": "Ti–Y", "atomic_numbers": [22, 39], "series": ["Short-range repulsion between Ti and another atom", "Short-range repulsion between Y and another atom"], "about": "The energy of two neutral atoms as they're pushed together, over that of the separate atoms in the same method. It sets how an ion scatters and slows in plasma etching, sputtering and implantation. Each value is that of the lowest electronic state found with the nuclei at rest. A real collision can be too fast to stay in that state, and can eject electrons, and in a solid the neighbours change the last few eV.", "method": "All-electron calculations in PySCF, spin-unrestricted, with scalar relativity (spin-free X2C), Gaussian nuclei, density fitting and no spin–orbit coupling. The basis is Dyall's uncontracted all-electron triple-zeta one, to which we added even-tempered diffuse functions, and d and f functions in its gaps. It has no counterpoise correction. Of the functionals, r²SCAN is the main one, and only ωB97M-V has a term for dispersion.", "search": "At each distance r²SCAN searched the spins and the numbers of filled σ, π, δ and φ orbitals, in the like double-zeta basis, with real orbitals and the symmetry C2v. It moved one electron at a time, tried the neighbouring distances' configurations and orbitals, and tried opposite spins on the two atoms. The other methods ranked up to twelve of its configurations within 2 eV of its lowest, in that basis. Its own lowest few and each of theirs were then run in the triple-zeta basis, where each method gives its lowest. They all start from r²SCAN's orbitals, so they can miss a state that it puts higher or lacks, as where Hartree–Fock would part the two spins further, or slide into another of the same symmetry. No solution's stability was tested, so one may be a saddle point, and too high. For each free atom, up to eight within 2 eV were run in every method. A d-block atom was also run from every high-spin filling of its s and d orbitals, and of their hybrids. Under about 100 eV, Hartree–Fock then made a like search of its own for the pair, and gives the lower of its two results. MP2 and CCSD(T) weren't run on that search's states.", "correlated_methods": "CCSD(T) is unrestricted MP2 in the triple-zeta basis, plus the difference between CCSD(T) and MP2 in the double-zeta one, without its highest empty orbitals. For the pair it's the lowest over the configurations that are lowest in r²SCAN, ωB97M-V or MP2. A run with an amplitude over 0.6 has broken down, and isn't counted, for the pair or for an atom. CCSD(T) also needs the same Hartree–Fock determinant in both bases. So under 100 eV it isn't given where a jump in the difference between their MP2 correlation energies suggests otherwise, as at about 0.2% of points. MP2 and CCSD(T) correlate the outer 33 of the 61 electrons, and are given only at distances where a gap still lies between those and the rest. In MP2 tests of four heavy pairs that freeze shallow shells, that raised the repulsion by up to 4% at 20 to 110 eV, and by up to 16% at a few eV.", "formulas": "ZBL, Kr–C and Molière aren't calculations of this pair. They're the general screened Coulomb formulas that simulators of sputtering and implantation use, with the last two on Firsov's screening length, as in SDTrimSP's manual (Mutzke et al., report IPP 2019-02).", "numerical_checks": "A sample of 89 pairs was searched again, about twice as widely. Atoms with open d shells are the hardest to search, and there is one such atom in 39 of those pairs, and two in 14. Of the sample's 1845 distances, the second search was over 0.05 eV lower at 5 (at worst by 0.08 eV, for Mg–La at 2.2 Å, or 4% of its energy of 2.11 eV), and the first at 4 (at worst by 0.12 eV, for Br–Zr at 2 Å, or 7.1% of its energy of -1.67 eV). At 24 test geometries of 12 pairs, a much finer grid, exact integrals on the same density, and dropping fewer nearly dependent functions each moved r²SCAN's repulsion by at most 0.004 eV, and at most 0.7%.", "lab_check": "This sort of pair hasn't been checked against measurements, which we have only for pairs of noble gases. Pairs of noble gases missed our check against 26 curves of 14 pairs, which were fitted to the scattering of fast beams between 1954 and 1974, and mostly come from one review (Leonas, Sov. Phys. Usp. 15, 266 (1973)). At the middles of those curves, from 0.4 to 78 eV, r²SCAN's closest approach is off by a mean 5.4% (the mark was 5%, the signed mean is +3.7% and the worst 13%), CCSD(T)'s by 5.4% and the ZBL formula's by 9.7%. In its changes between pairs, of a mean 0.61 Å, r²SCAN is off by 21% (the mark was a third), with the right sign in 219 of the 222 over 0.1 Å.", "doubts": ["CCSD(T) puts the free Ti atom's configuration that is lowest in r²SCAN 0.9 eV over another. So the two methods' curves end in unlike atoms, and r²SCAN's last few eV are less sure, as are the formulas' errors against them.", "Some of these results are doubtful; see the notes after them."], "free_atoms_in_r²SCAN": {"Ti": {"spin": 4, "highest_filled_level_eV": -2.77, "spin_in_other_methods": {"PBE0": 2, "ωB97M-V": 2, "Hartree–Fock": 2, "MP2": 2, "CCSD(T)": 2}}, "Y": {"spin": 1, "highest_filled_level_eV": -3.2}}, "energies_eV": [{"distance_Å": 0.25, "r²SCAN": 9044.2, "LDA": 9022.4, "PBE0": 9039.5, "ωB97M-V": 9045.0, "Hartree–Fock": 9056.2, "ZBL": 9117.9, "Kr–C": 9040.8, "Molière": 9019.6}, {"distance_Å": 0.3, "r²SCAN": 5973.0, "LDA": 5954.3, "PBE0": 5969.2, "ωB97M-V": 5974.3, "Hartree–Fock": 5983.0, "ZBL": 5924.5, "Kr–C": 5921.4, "Molière": 6108.5}, {"distance_Å": 0.35, "r²SCAN": 4105.1, "LDA": 4090.0, "PBE0": 4102.1, "ωB97M-V": 4106.1, "Hartree–Fock": 4114.7, "MP2": 4109.4, "CCSD(T)": 4110.8, "ZBL": 4017.2, "Kr–C": 4038.1, "Molière": 4329.9}, {"distance_Å": 0.4, "r²SCAN": 2818.5, "LDA": 2806.6, "PBE0": 2816.4, "ωB97M-V": 2819.6, "Hartree–Fock": 2825.4, "MP2": 2820.7, "CCSD(T)": 2822.1, "ZBL": 2816.2, "Kr–C": 2839.8, "Molière": 3169.8}, {"distance_Å": 0.45, "r²SCAN": 2005.9, "LDA": 1996.1, "PBE0": 2004.6, "ωB97M-V": 2007.2, "Hartree–Fock": 2012.3, "MP2": 2007.1, "CCSD(T)": 2008.7, "ZBL": 2027.9, "Kr–C": 2046.8, "Molière": 2375.2}, {"distance_Å": 0.5, "r²SCAN": 1476.6, "LDA": 1467.7, "PBE0": 1475.8, "ωB97M-V": 1478.0, "Hartree–Fock": 1483.8, "MP2": 1477.3, "CCSD(T)": 1479.3, "ZBL": 1492.7, "Kr–C": 1505.7, "Molière": 1810.8}, {"distance_Å": 0.6, "r²SCAN": 852.7, "LDA": 845.2, "PBE0": 852.3, "ωB97M-V": 854.1, "Hartree–Fock": 861.7, "MP2": 852.5, "CCSD(T)": 855.3, "ZBL": 851.7, "Kr–C": 856.1, "Molière": 1091.5}, {"distance_Å": 0.7, "r²SCAN": 515.1, "LDA": 509.1, "PBE0": 514.9, "ωB97M-V": 516.3, "Hartree–Fock": 523.3, "MP2": 514.9, "CCSD(T)": 517.4, "ZBL": 512.0, "Kr–C": 512.5, "Molière": 680.2}, {"distance_Å": 0.8, "r²SCAN": 314.7, "LDA": 309.6, "PBE0": 314.5, "ωB97M-V": 315.7, "Hartree–Fock": 322.7, "MP2": 314.2, "CCSD(T)": 316.7, "ZBL": 319.9, "Kr–C": 319.0, "Molière": 433.6}, {"distance_Å": 0.9, "r²SCAN": 193.3, "LDA": 188.7, "PBE0": 193.3, "ωB97M-V": 194.6, "Hartree–Fock": 202.0, "MP2": 192.4, "CCSD(T)": 195.2, "ZBL": 206.0, "Kr–C": 204.5, "Molière": 281.0}, {"distance_Å": 1.0, "r²SCAN": 123.0, "LDA": 119.0, "PBE0": 123.0, "ωB97M-V": 124.3, "Hartree–Fock": 130.6, "MP2": 122.3, "CCSD(T)": 124.8, "ZBL": 135.9, "Kr–C": 134.1, "Molière": 184.4}, {"distance_Å": 1.1, "r²SCAN": 78.19, "LDA": 74.93, "PBE0": 78.33, "ωB97M-V": 79.55, "Hartree–Fock": 85.72, "MP2": 77.59, "CCSD(T)": 80.04, "ZBL": 91.55, "Kr–C": 89.44, "Molière": 122.3}, {"distance_Å": 1.2, "r²SCAN": 50.18, "LDA": 46.9, "PBE0": 50.08, "ωB97M-V": 51.11, "Hartree–Fock": 57.09, "MP2": 49.14, "CCSD(T)": 51.67, "ZBL": 62.81, "Kr–C": 60.48, "Molière": 81.78}, {"distance_Å": 1.3, "r²SCAN": 31.92, "LDA": 28.87, "PBE0": 31.87, "ωB97M-V": 32.87, "Hartree–Fock": 38.45, "MP2": 30.71, "CCSD(T)": 33.32, "ZBL": 43.81, "Kr–C": 41.33, "Molière": 55.06}, {"distance_Å": 1.4, "r²SCAN": 19.98, "LDA": 17.12, "PBE0": 19.97, "ωB97M-V": 20.91, "Hartree–Fock": 26.17, "MP2": 18.7, "CCSD(T)": 21.25, "ZBL": 31.03, "Kr–C": 28.49, "Molière": 37.29}, {"distance_Å": 1.5, "r²SCAN": 12.11, "LDA": 9.313, "PBE0": 12.05, "ωB97M-V": 12.9, "Hartree–Fock": 18.02, "MP2": 10.89, "CCSD(T)": 13.12, "ZBL": 22.28, "Kr–C": 19.77, "Molière": 25.39}, {"distance_Å": 1.6, "r²SCAN": 6.885, "LDA": 4.287, "PBE0": 6.875, "ωB97M-V": 7.695, "Hartree–Fock": 12.63, "MP2": 5.788, "CCSD(T)": 7.803, "ZBL": 16.2, "Kr–C": 13.8, "Molière": 17.36}, {"distance_Å": 1.8, "r²SCAN": 1.592, "LDA": -0.645, "PBE0": 1.704, "ωB97M-V": 2.452, "Hartree–Fock": 6.617, "MP2": 1.281, "CCSD(T)": 2.312, "ZBL": 8.869, "Kr–C": 6.815, "Molière": 8.212}, {"distance_Å": 2.0, "r²SCAN": -0.306, "LDA": -2.316, "PBE0": -0.18, "ωB97M-V": 0.585, "Hartree–Fock": 3.657, "MP2": 1.061, "CCSD(T)": 0.57, "ZBL": 5.049, "Kr–C": 3.413, "Molière": 3.933}, {"distance_Å": 2.2, "r²SCAN": -1.071, "LDA": -2.666, "PBE0": -0.7, "ωB97M-V": 0.174, "Hartree–Fock": 1.982, "MP2": -0.558, "CCSD(T)": -0.304, "ZBL": 2.966, "Kr–C": 1.728, "Molière": 1.902}], "closest_approach": {"about": "The turning point of a head-on collision with that energy in the centre-of-mass frame, by interpolating each method's energies.", "values": [{"energy_eV": 1, "distance_Å": {"r²SCAN": 1.845, "LDA": 1.707, "PBE0": 1.852, "ωB97M-V": 1.924, "MP2": 2.017, "CCSD(T)": 1.936, "ZBL": 2.639, "Kr–C": 2.363, "Molière": 2.379}, "formulas'_errors_in_%_of_r²SCAN's_distance": {"ZBL": 43.1, "Kr–C": 28.1, "Molière": 29.0}, "of_the_methods_but_Hartree–Fock": {"spread_in_%_of_r²SCAN's_distance": 16.8, "against_ZBL": "all stop the atoms closer together"}}, {"energy_eV": 3, "distance_Å": {"r²SCAN": 1.724, "LDA": 1.636, "PBE0": 1.728, "ωB97M-V": 1.767, "Hartree–Fock": 2.065, "MP2": 1.68, "CCSD(T)": 1.758, "ZBL": 2.196, "Kr–C": 2.038, "Molière": 2.074}, "formulas'_errors_in_%_of_r²SCAN's_distance": {"ZBL": 27.4, "Kr–C": 18.2, "Molière": 20.3}, "of_the_methods_but_Hartree–Fock": {"spread_in_%_of_r²SCAN's_distance": 7.6, "against_ZBL": "all stop the atoms closer together"}}, {"energy_eV": 10, "distance_Å": {"r²SCAN": 1.535, "LDA": 1.489, "PBE0": 1.534, "ωB97M-V": 1.55, "Hartree–Fock": 1.67, "MP2": 1.514, "CCSD(T)": 1.553, "ZBL": 1.759, "Kr–C": 1.691, "Molière": 1.747}, "formulas'_errors_in_%_of_r²SCAN's_distance": {"ZBL": 14.6, "Kr–C": 10.1, "Molière": 13.8}, "of_the_methods_but_Hartree–Fock": {"spread_in_%_of_r²SCAN's_distance": 4.2, "against_ZBL": "all stop the atoms closer together"}}, {"energy_eV": 30, "distance_Å": {"r²SCAN": 1.314, "LDA": 1.292, "PBE0": 1.313, "ωB97M-V": 1.32, "Hartree–Fock": 1.364, "MP2": 1.305, "CCSD(T)": 1.324, "ZBL": 1.41, "Kr–C": 1.386, "Molière": 1.456}, "formulas'_errors_in_%_of_r²SCAN's_distance": {"ZBL": 7.3, "Kr–C": 5.5, "Molière": 10.9}, "of_the_methods_but_Hartree–Fock": {"spread_in_%_of_r²SCAN's_distance": 2.4, "against_ZBL": "all stop the atoms closer together"}}, {"energy_eV": 100, "distance_Å": {"r²SCAN": 1.046, "LDA": 1.038, "PBE0": 1.046, "ωB97M-V": 1.049, "Hartree–Fock": 1.063, "MP2": 1.044, "CCSD(T)": 1.05, "ZBL": 1.077, "Kr–C": 1.072, "Molière": 1.15}, "formulas'_errors_in_%_of_r²SCAN's_distance": {"ZBL": 3.0, "Kr–C": 2.5, "Molière": 10.0}, "of_the_methods_but_Hartree–Fock": {"spread_in_%_of_r²SCAN's_distance": 1.2, "against_ZBL": "all stop the atoms closer together"}}, {"energy_eV": 300, "distance_Å": {"r²SCAN": 0.81, "LDA": 0.806, "PBE0": 0.81, "ωB97M-V": 0.81, "Hartree–Fock": 0.815, "MP2": 0.809, "CCSD(T)": 0.811, "ZBL": 0.814, "Kr–C": 0.813, "Molière": 0.885}, "formulas'_errors_in_%_of_r²SCAN's_distance": {"ZBL": 0.5, "Kr–C": 0.5, "Molière": 9.3}, "of_the_methods_but_Hartree–Fock": {"spread_in_%_of_r²SCAN's_distance": 0.6, "against_ZBL": "all stop the atoms closer together"}}, {"energy_eV": 1000, "distance_Å": {"r²SCAN": 0.57, "LDA": 0.568, "PBE0": 0.57, "ωB97M-V": 0.57, "Hartree–Fock": 0.571, "MP2": 0.57, "CCSD(T)": 0.57, "ZBL": 0.57, "Kr–C": 0.571, "Molière": 0.618}, "formulas'_errors_in_%_of_r²SCAN's_distance": {"ZBL": 0.1, "Kr–C": 0.3, "Molière": 8.5}, "of_the_methods_but_Hartree–Fock": {"spread_in_%_of_r²SCAN's_distance": 0.3, "against_ZBL": "they disagree on the sign"}}, {"energy_eV": 3000, "distance_Å": {"r²SCAN": 0.3914, "LDA": 0.3908, "PBE0": 0.3913, "ωB97M-V": 0.3914, "Hartree–Fock": 0.3917, "MP2": 0.3914, "CCSD(T)": 0.3915, "ZBL": 0.3908, "Kr–C": 0.3919, "Molière": 0.4093}, "formulas'_errors_in_%_of_r²SCAN's_distance": {"ZBL": -0.2, "Kr–C": 0.1, "Molière": 4.6}, "of_the_methods_but_Hartree–Fock": {"spread_in_%_of_r²SCAN's_distance": 0.2, "against_ZBL": "all stop the atoms farther apart"}}]}, "momentum_transfer_cross_section": {"about": "The classical scattering integral of 1 − cos θ over the impact area, at that energy in the centre-of-mass frame, by our own quadrature. A calculated curve counts only where it's positive, so the pair's attraction is left out. The nuclear stopping is the energy that the moving atom loses to one at rest, integrated over the impact area, and so is that area times half its loss in a head-on collision. It's for the elements' mean masses, and leaves out electronic stopping.", "values": [{"energy_eV": 100, "area_Å²": {"r²SCAN": 4.0, "LDA": 3.93, "PBE0": 4.0, "ωB97M-V": 4.02, "MP2": 3.97, "CCSD(T)": 4.03, "ZBL": 4.3, "Kr–C": 4.24, "Molière": 4.81}, "formulas'_errors_in_%_of_r²SCAN's_area": {"ZBL": 7.5, "Kr–C": 6.1, "Molière": 20.3}, "nuclear_stopping": {"Ti on Y": {"energy_in_the_laboratory_eV": 154, "eV_Å²": {"r²SCAN": 280.0, "ZBL": 301.0}}, "Y on Ti": {"energy_in_the_laboratory_eV": 286, "eV_Å²": {"r²SCAN": 520.0, "ZBL": 559.0}}}}, {"energy_eV": 300, "area_Å²": {"r²SCAN": 2.47, "LDA": 2.45, "PBE0": 2.47, "ωB97M-V": 2.47, "MP2": 2.47, "CCSD(T)": 2.48, "ZBL": 2.53, "Kr–C": 2.52, "Molière": 2.96}, "formulas'_errors_in_%_of_r²SCAN's_area": {"ZBL": 2.4, "Kr–C": 2.2, "Molière": 19.9}, "nuclear_stopping": {"Ti on Y": {"energy_in_the_laboratory_eV": 462, "eV_Å²": {"r²SCAN": 518.0, "ZBL": 531.0}}, "Y on Ti": {"energy_in_the_laboratory_eV": 857, "eV_Å²": {"r²SCAN": 963.0, "ZBL": 986.0}}}}, {"energy_eV": 1000, "area_Å²": {"r²SCAN": 1.3, "LDA": 1.3, "PBE0": 1.3, "ωB97M-V": 1.3, "MP2": 1.3, "CCSD(T)": 1.3, "ZBL": 1.29, "Kr–C": 1.3, "Molière": 1.54}, "formulas'_errors_in_%_of_r²SCAN's_area": {"ZBL": -0.6, "Kr–C": -0.3, "Molière": 18.1}, "nuclear_stopping": {"Ti on Y": {"energy_in_the_laboratory_eV": 1538, "eV_Å²": {"r²SCAN": 912.0, "ZBL": 906.0}}, "Y on Ti": {"energy_in_the_laboratory_eV": 2857, "eV_Å²": {"r²SCAN": 1690.0, "ZBL": 1680.0}}}}, {"energy_eV": 3000, "area_Å²": {"r²SCAN": 0.637, "LDA": 0.635, "PBE0": 0.636, "ωB97M-V": 0.637, "MP2": 0.637, "CCSD(T)": 0.637, "ZBL": 0.638, "Kr–C": 0.642, "Molière": 0.729}, "formulas'_errors_in_%_of_r²SCAN's_area": {"ZBL": 0.1, "Kr–C": 0.8, "Molière": 14.4}, "nuclear_stopping": {"Ti on Y": {"energy_in_the_laboratory_eV": 4615, "eV_Å²": {"r²SCAN": 1340.0, "ZBL": 1340.0}}, "Y on Ti": {"energy_in_the_laboratory_eV": 8572, "eV_Å²": {"r²SCAN": 2480.0, "ZBL": 2490.0}}}}]}, "electronic_states": {"about": "In r²SCAN. The screening is the energy as a share of the bare nuclei's repulsion. The spin is the excess of electrons with one spin over those with the other, or 2S. Where S² is well over S(S + 1), the determinant mixes several spin states, and its spin needn't be the true ground state's. Other methods' spins are given where their lowest configuration's differs. A dipole is positive if the second atom's end is. The next configuration's energy is over the lowest's, and is given only where one that was run lies within 1 eV. It has to differ in its numbers of σ, π, δ or φ electrons, or of doubly filled orbitals.", "values": [{"distance_Å": 0.25, "screening": 0.183, "electrons": "25 σ, 24 π, 12 δ", "spin": 1, "S²": 0.76, "highest_filled_level_eV": -3.41, "dipole_D": 1.14, "spin_in_other_methods": {"Hartree–Fock": 3}, "next_configuration_eV": 0.08, "starts_tried": 19}, {"distance_Å": 0.3, "screening": 0.145, "electrons": "25 σ, 25 π, 11 δ", "spin": 3, "S²": 3.76, "highest_filled_level_eV": -4.36, "dipole_D": 1.46, "spin_in_other_methods": {"LDA": 1, "ωB97M-V": 1, "Hartree–Fock": 5}, "next_configuration_eV": 0.26, "starts_tried": 25}, {"distance_Å": 0.35, "screening": 0.116, "electrons": "27 σ, 26 π, 8 δ", "spin": 3, "S²": 3.76, "highest_filled_level_eV": -4.67, "dipole_D": 1.2, "next_configuration_eV": 0.18, "starts_tried": 21}, {"distance_Å": 0.4, "screening": 0.0913, "electrons": "27 σ, 26 π, 8 δ", "spin": 3, "S²": 3.76, "highest_filled_level_eV": -4.51, "dipole_D": 0.26, "next_configuration_eV": 0.84, "starts_tried": 17}, {"distance_Å": 0.45, "screening": 0.0731, "electrons": "27 σ, 26 π, 8 δ", "spin": 3, "S²": 3.76, "highest_filled_level_eV": -4.24, "dipole_D": -0.96, "next_configuration_eV": 0.92, "starts_tried": 16}, {"distance_Å": 0.5, "screening": 0.0598, "electrons": "26 σ, 27 π, 8 δ", "spin": 1, "S²": 0.77, "highest_filled_level_eV": -3.71, "dipole_D": 1.81, "spin_in_other_methods": {"Hartree–Fock": 3}, "next_configuration_eV": 0.14, "starts_tried": 16}, {"distance_Å": 0.6, "screening": 0.0414, "electrons": "25 σ, 28 π, 8 δ", "spin": 1, "S²": 0.76, "highest_filled_level_eV": -4.7, "dipole_D": 2.42, "next_configuration_eV": 0.49, "starts_tried": 9}, {"distance_Å": 0.7, "screening": 0.0292, "electrons": "25 σ, 28 π, 8 δ", "spin": 1, "S²": 0.76, "highest_filled_level_eV": -4.28, "dipole_D": 2.5, "starts_tried": 7}, {"distance_Å": 0.8, "screening": 0.0204, "electrons": "25 σ, 28 π, 8 δ", "spin": 1, "S²": 0.76, "highest_filled_level_eV": -5.21, "dipole_D": 1.77, "next_configuration_eV": 0.92, "starts_tried": 8}, {"distance_Å": 0.9, "screening": 0.0141, "electrons": "26 σ, 27 π, 8 δ", "spin": 1, "S²": 0.76, "highest_filled_level_eV": -4.58, "dipole_D": 0.87, "starts_tried": 16}, {"distance_Å": 1.0, "screening": 0.00995, "electrons": "27 σ, 26 π, 8 δ", "spin": 3, "S²": 3.76, "highest_filled_level_eV": -3.79, "dipole_D": 0.15, "next_configuration_eV": 0.05, "starts_tried": 24}, {"distance_Å": 1.1, "screening": 0.00696, "electrons": "28 σ, 26 π, 7 δ", "spin": 3, "S²": 3.76, "highest_filled_level_eV": -3.46, "dipole_D": 0.22, "next_configuration_eV": 0.45, "starts_tried": 19}, {"distance_Å": 1.2, "screening": 0.00487, "electrons": "28 σ, 27 π, 6 δ", "spin": 3, "S²": 3.76, "highest_filled_level_eV": -3.08, "dipole_D": 0.15, "spin_in_other_methods": {"Hartree–Fock": 5}, "next_configuration_eV": 0.04, "starts_tried": 24}, {"distance_Å": 1.3, "screening": 0.00336, "electrons": "28 σ, 27 π, 6 δ", "spin": 3, "S²": 3.76, "highest_filled_level_eV": -2.78, "dipole_D": 0.08, "spin_in_other_methods": {"Hartree–Fock": 5}, "next_configuration_eV": 0.35, "starts_tried": 20}, {"distance_Å": 1.4, "screening": 0.00226, "electrons": "28 σ, 27 π, 6 δ", "spin": 3, "S²": 3.77, "highest_filled_level_eV": -2.57, "dipole_D": 0.06, "spin_in_other_methods": {"ωB97M-V": 1, "Hartree–Fock": 5}, "next_configuration_eV": 0.17, "starts_tried": 18}, {"distance_Å": 1.5, "screening": 0.00147, "electrons": "28 σ, 28 π, 5 δ", "spin": 1, "S²": 0.76, "highest_filled_level_eV": -2.71, "dipole_D": -0.13, "spin_in_other_methods": {"Hartree–Fock": 5}, "next_configuration_eV": 0.04, "starts_tried": 20}, {"distance_Å": 1.6, "screening": 0.000892, "electrons": "28 σ, 28 π, 5 δ", "spin": 1, "S²": 0.77, "highest_filled_level_eV": -2.57, "dipole_D": 0.09, "spin_in_other_methods": {"Hartree–Fock": 5}, "next_configuration_eV": 0.23, "starts_tried": 21}, {"distance_Å": 1.8, "screening": 0.000232, "electrons": "28 σ, 28 π, 5 δ", "spin": 1, "S²": 0.77, "highest_filled_level_eV": -2.44, "dipole_D": 0.77, "spin_in_other_methods": {"Hartree–Fock": 5}, "next_configuration_eV": 0.16, "starts_tried": 22}, {"distance_Å": 2.0, "screening": -4.96e-05, "electrons": "29 σ, 26 π, 6 δ", "spin": 5, "S²": 8.85, "highest_filled_level_eV": -3.1, "dipole_D": 0.54, "spin_in_other_methods": {"LDA": 1, "PBE0": 1, "ωB97M-V": 1, "MP2": 3, "CCSD(T)": 1}, "next_configuration_eV": 0.0, "starts_tried": 21}, {"distance_Å": 2.2, "screening": -0.000191, "electrons": "29 σ, 26 π, 6 δ", "spin": 5, "S²": 9.04, "highest_filled_level_eV": -2.9, "dipole_D": -0.55, "spin_in_other_methods": {"LDA": 1, "PBE0": 3, "ωB97M-V": 1, "Hartree–Fock": 3, "MP2": 1, "CCSD(T)": 1}, "next_configuration_eV": 0.05, "starts_tried": 20}]}, "convergence_with_the_basis": [{"distance_Å": 0.4, "r²SCAN_eV": {"double_zeta": 2840.2, "triple_zeta": 2818.5, "quadruple_zeta": 2816.2}, "triple_over_quadruple_in_%": 0.1}, {"distance_Å": 0.8, "r²SCAN_eV": {"double_zeta": 318.5, "triple_zeta": 314.7, "quadruple_zeta": 313.7}, "triple_over_quadruple_in_%": 0.3}, {"distance_Å": 1.3, "r²SCAN_eV": {"double_zeta": 32.15, "triple_zeta": 31.92, "quadruple_zeta": 31.81}, "triple_over_quadruple_in_%": 0.3}, {"distance_Å": 1.8, "r²SCAN_eV": {"double_zeta": 1.557, "triple_zeta": 1.592, "quadruple_zeta": 1.591}, "triple_over_quadruple_in_%": 0.1}], "against_VASP": {"about": "How close VASP's PAW files can come. These are other runs than those above: r²SCAN without spin and with Fermi smearing of 0.3 eV, for the pair and its atoms, so that both codes treat spin and occupations alike. The values are free energies. VASP had its PBE-made files, a cubic box of 11 Å and the stated cutoff. Its error is against PySCF with all electrons, and includes those of its frozen cores, its overlapping spheres, its cutoff and its box, and that of PySCF's basis. The box's reached 3.5% in tests with Cs, at 3 eV. VASP's error is given as a percentage only where the all-electron repulsion is over 3 eV. A null is a run that didn't converge or finish, as VASP's may not where its spheres overlap far.", "values": [{"distance_Å": 0.9, "all_electrons_eV": 192.1, "VASP_eV": {"Ti and Y_sv at 400 eV": 141.4, "Ti_pv and Y_sv at 400 eV": 204.8, "Ti_sv_GW and Y_sv_GW at 900 eV": 197.1}, "error_in_%": {"Ti and Y_sv at 400 eV": -26.4, "Ti_pv and Y_sv at 400 eV": 6.6, "Ti_sv_GW and Y_sv_GW at 900 eV": 2.6}}, {"distance_Å": 1.0, "all_electrons_eV": 122.3, "VASP_eV": {"Ti and Y_sv at 400 eV": 95.76, "Ti_pv and Y_sv at 400 eV": 131.2, "Ti_sv_GW and Y_sv_GW at 900 eV": 125.2}, "error_in_%": {"Ti and Y_sv at 400 eV": -21.7, "Ti_pv and Y_sv at 400 eV": 7.3, "Ti_sv_GW and Y_sv_GW at 900 eV": 2.4}}, {"distance_Å": 1.1, "all_electrons_eV": 77.61, "VASP_eV": {"Ti and Y_sv at 400 eV": 65.0, "Ti_pv and Y_sv at 400 eV": 88.35, "Ti_sv_GW and Y_sv_GW at 900 eV": 78.61}, "error_in_%": {"Ti and Y_sv at 400 eV": -16.3, "Ti_pv and Y_sv at 400 eV": 13.8, "Ti_sv_GW and Y_sv_GW at 900 eV": 1.3}}, {"distance_Å": 1.2, "all_electrons_eV": 49.3, "VASP_eV": {"Ti and Y_sv at 400 eV": 45.03, "Ti_pv and Y_sv at 400 eV": 60.99, "Ti_sv_GW and Y_sv_GW at 900 eV": 49.42}, "error_in_%": {"Ti and Y_sv at 400 eV": -8.6, "Ti_pv and Y_sv at 400 eV": 23.7, "Ti_sv_GW and Y_sv_GW at 900 eV": 0.3}}, {"distance_Å": 1.3, "all_electrons_eV": 30.96, "VASP_eV": {"Ti and Y_sv at 400 eV": 31.56, "Ti_pv and Y_sv at 400 eV": 40.25, "Ti_sv_GW and Y_sv_GW at 900 eV": 30.85}, "error_in_%": {"Ti and Y_sv at 400 eV": 1.9, "Ti_pv and Y_sv at 400 eV": 30.0, "Ti_sv_GW and Y_sv_GW at 900 eV": -0.3}}, {"distance_Å": 1.4, "all_electrons_eV": 18.87, "VASP_eV": {"Ti and Y_sv at 400 eV": 21.26, "Ti_pv and Y_sv at 400 eV": 24.62, "Ti_sv_GW and Y_sv_GW at 900 eV": 18.73}, "error_in_%": {"Ti and Y_sv at 400 eV": 12.7, "Ti_pv and Y_sv at 400 eV": 30.5, "Ti_sv_GW and Y_sv_GW at 900 eV": -0.7}}, {"distance_Å": 1.5, "all_electrons_eV": 10.88, "VASP_eV": {"Ti and Y_sv at 400 eV": 13.17, "Ti_pv and Y_sv at 400 eV": 13.81, "Ti_sv_GW and Y_sv_GW at 900 eV": 10.75}, "error_in_%": {"Ti and Y_sv at 400 eV": 21.1, "Ti_pv and Y_sv at 400 eV": 26.9, "Ti_sv_GW and Y_sv_GW at 900 eV": -1.1}}, {"distance_Å": 1.6, "all_electrons_eV": 5.64, "VASP_eV": {"Ti and Y_sv at 400 eV": 7.25, "Ti_pv and Y_sv at 400 eV": 6.912, "Ti_sv_GW and Y_sv_GW at 900 eV": 5.547}, "error_in_%": {"Ti and Y_sv at 400 eV": 28.5, "Ti_pv and Y_sv at 400 eV": 22.6, "Ti_sv_GW and Y_sv_GW at 900 eV": -1.7}}, {"distance_Å": 1.8, "all_electrons_eV": 0.264, "VASP_eV": {"Ti and Y_sv at 400 eV": 0.811, "Ti_pv and Y_sv at 400 eV": 0.497, "Ti_sv_GW and Y_sv_GW at 900 eV": 0.214}}, {"distance_Å": 2.0, "all_electrons_eV": -1.566, "VASP_eV": {"Ti and Y_sv at 400 eV": -1.44, "Ti_pv and Y_sv at 400 eV": -1.448, "Ti_sv_GW and Y_sv_GW at 900 eV": -1.597}}, {"distance_Å": 2.2, "all_electrons_eV": -2.085, "VASP_eV": {"Ti and Y_sv at 400 eV": -2.089, "Ti_pv and Y_sv at 400 eV": -2.015, "Ti_sv_GW and Y_sv_GW at 900 eV": -2.102}}]}, "notes_on_the_results": {"doubts": ["At 1.8, 2, 2.2 Å a coupled-cluster amplitude is over 0.25, so one determinant describes the pair poorly, and MP2 and CCSD(T) are less sure there.", "At 1.4, 1.5, 1.6 Å MP2 is over 1.5 eV and over 10% from CCSD(T), so its second order isn't enough there."]}, "run_times": ["a free atom's levels in PySCF, in r²SCAN and then Hartree–Fock, to choose its frozen core, 2 runs (1 atoms): 4 to 5 s each on 16 vCPUs (AMD EPYC).", "all-electron runs of a free atom in PySCF: a search of its configurations in r²SCAN, and then LDA, PBE0, ωB97M-V, Hartree–Fock, MP2 and CCSD(T), 2 runs (1 atoms): 135 to 235 s each on 16 vCPUs (AMD EPYC).", "all-electron runs of the pair at each distance in PySCF: a search of its configurations in r²SCAN, and then LDA, PBE0, ωB97M-V, Hartree–Fock, MP2 and CCSD(T) (2 atoms): 8,290 s on 32 vCPUs (AMD EPYC).", "a search of the pair's configurations, in all-electron Hartree–Fock in PySCF (2 atoms): 3,574 s on 16 vCPUs (AMD EPYC).", "all-electron runs of a free atom in PySCF, from each high-spin filling of its s and d orbitals: r²SCAN, LDA, PBE0, ωB97M-V, Hartree–Fock, MP2 and CCSD(T), 2 runs (1 atoms): 83 to 171 s each on 16 vCPUs (AMD EPYC, Intel Xeon).", "all-electron r²SCAN single points without spin in PySCF, of the pair and its atoms (2 atoms): 181 s on 16 vCPUs (AMD EPYC)."]}